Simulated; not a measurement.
{"formula": "LaOF", "space_group": "R-3m", "property": "point defect", "of": {"defect": "F on O's site"}, "method": {"name": "HSE06 supercell at one k-point, with the atoms held where r²SCAN left them after a search in PBEsol, and corrected for its size", "program": "VASP 6.6.1, with our DFT code for the band gap and the permittivities, and pydefect 0.10.1 for the correction"}, "notes": ["Charges from +1 to −1 were calculated, in a supercell of 66 atoms whose images lie 10.7 Å apart. There, at one mean-value k-point, away from Γ, VASP relaxed ten defect structures with PBEsol, and then, with r²SCAN, the best at each charge that the defect held. A relaxation stops, often at its first step in the second functional, once it is predicted to gain under 4 meV more in the first or 8 meV in the second, and that gain is counted. One that runs out of steps may have up to 50 meV left. The size correction (after Kumagai and Oba) uses a static permittivity of 12.7 to 14.7 by axis.", "Only the nearest neighbours are listed, so longer bonds may be left out.", "The remaining notes are on the crystal's structure and ground state.", "The gap in r²SCAN is typically 20 to 30% too narrow, by our tests."], "caution": "Some of these results are doubtful; see the notes after them.", "values": {"host_band_gap_eV": 5.85, "stable_charges": null, "transition_levels": [{"charges": "+1/-1", "above_valence_band_eV": null, "below_conduction_band_eV": null}]}, "structure": {"cell": {"a": 4.049, "c": 20.224}, "sites": [["La", "6c", 0, 0, 0.2419], ["O", "6c", 0, 0, 0.1228], ["F", "6c", 0, 0, 0.3706]], "relaxed_in": "r²SCAN", "starting_structure": "a calculated one from the Materials Project"}, "ground_state": {"method": "r²SCAN", "program": "our DFT code", "energy_above_hull_meV_per_atom": 0, "magnetic_order": "none"}, "notes_on_the_results": {"notes": ["VASP then ran HSE06 on two of the defect's structures and on the perfect cell, with the atoms held. Those are the states that were stable in r²SCAN or might become so, and the hybrid hasn't tested any other charge. The valence-band top is the perfect cell's highest level, moved by r²SCAN's step from its k-point to the true top, and the gap of 5.9 eV is HSE06's by our DFT code.", "As the Fermi level rises through the gap, the defect's charge seems to go from +1 to −1. (+1/−1) isn't settled: at a charge of 0, the search for a trapped electron found only one that has at most a quarter of its orbital on any one atom, and whose depth this method can't give. Such a carrier can still be a small polaron that one atom shares with its neighbours. By r²SCAN or r²SCAN+rVV10, with the self-interaction taken out, most that we examined had over two thirds of their orbital on seven atoms. Whatever that state's energy, the charges +1 and −1 cross 5.30 eV above the valence-band top and 0.56 eV below the conduction-band bottom, so the donor level is at least that deep. The charge of −1 may not be stable at all, since the state at a charge of 0 may lie lower.", "Counting from the valence-band top, the study from r²SCAN's energies, in the same gap, has (+1/−1) unsettled at 5.15 eV. Not all of that study's levels are settled.", "At a charge of +1, it has 4 La at 2.53 to 2.57 Å, 3 F at 2.80 Å and 3 O at 2.89 Å, where O had 4 La at 2.42 Å, 3 F at 2.91 Å and 3 O at 2.93 Å. At a charge of −1, it has 4 La at 2.44 to 2.55 Å, 3 F at 2.72 to 2.94 Å and 2 O at 2.82 to 3.08 Å, where O had 4 La at 2.42 Å, 3 F at 2.91 Å and 3 O at 2.93 Å (of which 1 O is now 3.14 Å away).", "Much of the conduction-band bottom lies on La, whose 4f levels r²SCAN misplaces, so the defect's levels are less sure than usual.", "HSE06 often makes so wide a gap too narrow, by a few tenths of an eV or, in the widest, by over 2 eV, so levels may lie further from one edge or both than is given, and one just inside the true gap may be missed."], "on_the_method": {"known_error": "This sort of defect wasn't checked systematically, but donors' levels deeper than 0.1 eV were 0.3 eV from measured ones on average, and anion vacancies' 0.5 eV."}}, "run_times": {"this_property": ["Our DFT code, r²SCAN single point (6 atoms, 108 k-points): 5 s on 4 vCPUs (AMD EPYC).", "Our DFT code, HSE06 single point with band energies (6 atoms, 64 k-points, bands at 1 k-point): 16 s on 16 vCPUs (AMD EPYC).", "Our DFT code, r²SCAN single point with band energies (6 atoms, 196 k-points, bands at 4 k-points): 5 s on 4 vCPUs (AMD EPYC).", "Our DFT code, r²SCAN DFPT Γ-point phonons, permittivity and Born charges with their ground state (6 atoms, 108 k-points, further k-points of its own for the field's response): 23 s on 4 vCPUs (AMD EPYC).", "pydefect, finite-size charge corrections, 18 runs: 2 to 3 s each on 4 vCPUs, summing to 39 s.", "Its runs, timed or not, include those on the perfect crystal, and the semilocal search for the defect's structures."]}}